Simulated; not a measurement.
{"property": "core-level binding energies and their shifts (XPS)", "surface": "hydroxylated rutile SnO₂(110), with 4.7 terminal OH and 4.7 bridging OH per nm²", "species": "What this step leaves on the surface.", "step": "Co-reactant's ligand exchange, on hydroxylated rutile SnO₂(110), with 4.7 terminal OH and 4.7 bridging OH per nm²: first InMe₃ binds at O–H and loses Me as CH₄; and in this step H₂O replaces the grafted group's Me with OH, releasing CH₄", "equation": "O–InMe₂* + H₂O → O–InMe(OH)* + CH₄", "notation": "A star marks what is bound to the surface. The atoms before a grafted atom count the surface's hydrogens that its ligands have taken, and it may be bonded to more. Me is methyl.", "molecules": ["InMe₃, trimethylindium (TMIn)", "H₂O, water", "CH₄, methane"], "structure_from": "r²SCAN+rVV10 in our DFT code relaxed it, after a search with a learned potential. Nothing here shows that the step occurs, and the product may have lower forms.", "series": ["Core levels after a step on several surfaces: first InMe₃ binds at X–H and loses Me as CH₄; and in this step H₂O replaces the grafted group's Me with OH, releasing CH₄, changing the surface", "Core levels after a step on hydroxylated rutile SnO₂(110), with 4.7 terminal OH and 4.7 bridging OH per nm²: first MMe₃ binds at O–H and loses Me as CH₄; and in this step H₂O replaces the grafted group's Me with OH, releasing CH₄, changing the central atom M", "Core levels after a step on hydroxylated rutile SnO₂(110), with 4.7 terminal OH and 4.7 bridging OH per nm²: first InL₃ binds at O–H and loses L as HL; and in this step H₂O replaces the grafted group's L with OH, releasing HL, changing the ligand L", "Core levels after a step on hydroxylated rutile SnO₂(110), with 4.7 terminal OH and 4.7 bridging OH per nm²: first a precursor of In binds at O–H and loses Me as CH₄; and in this step H₂O replaces the grafted group's Me with OH, releasing CH₄, changing the rest of the precursor"], "slab": "The slab was cut from the bulk crystal, with 4 trilayers, of which the lowest 2 are held. Water was split on it, at places that were sought with the learned potential PET-MAD and ranked in r²SCAN+rVV10. Its back has the same ending, which is held too. Here its cell has 109 O, 48 Sn, 27 H, In and C in all, on 1.29 nm², which makes 0.78 of the added species per nm². Binding on this face changes with the number of layers. On the bare slab, split water is bound about 0.1 eV (6%) more weakly than with five or six.", "definition": "A binding energy is the energy that takes one electron out of that atom's core shell, with the other electrons relaxed and the nuclei held, as in the main line of an X-ray photoelectron spectrum (XPS). It counts from the clean face's vacuum level, with the substrate's own lines held where they are on the clean face, as spectra are aligned in practice. A measured spectrum counts from the sample's Fermi level, and so lies several eV lower, so it's the distances between the lines here, the substrate's included, that compare with one. A shift is this line less the other, so that a positive one is a higher binding energy. Its initial-state part is the change in the depth of the shell's Kohn–Sham level without a hole, and its final-state part is the rest, which is negative where the hole is better screened. Satellites, multiplets and vibrations are left out.", "method": "Plane-wave PAW DFT in VASP 6.6.1, in r²SCAN, HSE06 and PBEsol, all on that one structure, with a cutoff of 450 eV, real-space projectors, Gaussian smearing of 0.05 eV, the Γ point, and the Coulomb kernel cut off across the vacuum. The PAW files are O, Sn_d, H, In_d and C. Each energy is the difference of two self-consistent total energies, with and without the hole (ΔSCF). The hole is spherical and has no spin, and the rest of the core is frozen. The runs have no spin. The electron leaves the slab. Our own classical correction turns the thin slab, with a hole in every cell, into a thick solid with one hole. It treats the hole as a charge in a layered dielectric (after Komsa and Pasquarello, Phys. Rev. Lett. 110, 095505, 2013), whose permittivity is the slab's own answer to a field in r²SCAN. With a hole the bands' fillings are held, with few or no empty bands, so VASP's warnings of too few bands and of their order are expected. The energy is minimised until a step gains under 3 meV, or for at most 16 steps (twice, if those still gain over 30), in PBEsol from the ground state's orbitals, and then in each other functional from the last one's. That aims at the state which grows out of the ground state, though where the hole pulls an empty level down, electrons can drift into it. Charges are Bader's, from critic2, and count the hole's own. They're only a rough guide to a shift, since a hole makes its atom's basin swell, and the border between two atoms of one element moves easily. So a species' gain of Bader electrons overstates what the hole draws from the slab, most of all where its atom is bonded to the surface. A bond here is a distance within about 0.4 Å of the sum of two covalent radii.", "scale": "The calculation gives only differences, so each functional is made to match one measured line of each element, which no shift depends on: In 3d5/2 at 443.9 eV from the Fermi level in indium (as given by the X-Ray Data Booklet), with HSE06 made to match r²SCAN on InMe3 gas instead; O 1s at 539.9 eV in H2O gas (as given by Ozaki et al., 2016); C 1s at 290.84 eV in CH4 gas (as given by Wang and Chong, 2025); Sn 3d5/2 at 484.9 eV from the Fermi level in white tin (as given by the X-Ray Data Booklet), with HSE06 made to match r²SCAN on SnMe4 gas instead. ", "known_errors": "Our lab check was on OH, water and small molecules on oxides, half of them on TiO₂. r²SCAN missed 14 measured shifts between two lines of one element in one sample by 0.30 eV on average, or 11% of their mean size (HSE06 by 0.31 eV and PBEsol by 0.29 eV), and by 1.1 at most, and had the right sign in 14 of the 14 of 0.2 eV or more. It missed 4 distances between lines of unlike elements by 0.34 eV on average, or 0.16% (HSE06 by 0.26 eV and PBEsol by 0.53 eV), and by 0.5 at most. That met our own marks. It had no case like this one, with such a species on this sort of substrate, so these values' errors may be larger. The scale of In and Sn is set in a metallic crystal, and carries over to other materials less well. On such scales r²SCAN's binding energies of gases were off from measurements by -0.1 to +0.1 eV for Sn, -1.2 to -0.3 eV for Ti, -1.1 to -0.3 eV for Cr, +0.3 to +0.4 eV for Fe and +0.2 to +0.9 eV for Co (at most 0.3%), and no other element was tested. A distance between such a line and another element's has that error too, and shifts between like compounds should be surer. On the molecules by which we chose the PAW files, r²SCAN's shifts differed on average from those of all-electron PySCF, whose whole core relaxes, by 0.04 eV for In (2%; 3 molecules; 0.08 eV in the final-state part alone), 0.03 eV for O (2%; 8 molecules; 0.05 eV in the final-state part alone), 0.05 eV for C (1%; 10 molecules; 0.03 eV in the final-state part alone) and 0.03 eV for Sn (1%; 5 molecules; 0.17 eV in the final-state part alone). In tests on a few insulators and semiconductors, a line moved by 0.03 eV on average and 0.16 at most with the holes twice as far apart, at the same coverage (21 holes, in PBEsol); by 0.03 eV on average and 0.10 at most with a thicker slab (9 holes, in PBEsol); by 0.01 eV on average and 0.08 at most with a finer k-mesh (15 holes, in PBEsol); by 0.03 eV on average and 0.13 at most with a cutoff of 600 eV and exact projectors (9 holes, in r²SCAN). Between our thin slabs of one compound, the distance of the substrate's own lines from each other varies by up to about 0.4 eV (0.7 in SrTiO₃). No shift of a surface species from a free molecule was checked against measurements, and such a one also has the error of the face's vacuum level. The lines are for this coverage, and include the field of the species in the other cells. In three PBEsol tests outside metals, a quarter of the coverage moved a line by 0.14 to 0.37 eV, or 14 to 27% of the species' change to the vacuum level. A line also depends on its structure: bonds 0.02 Å shorter moved one molecule's Hf 4f by 0.22 eV.", "substrate": {"about": "Its own lines are of a hole on one atom near the clean slab's middle, which is only 7 Å under its outermost atoms, moved by their initial-state shifts to the mean of that element's atoms there.", "binding_energy_eV": {"Sn 3d5/2": {"r²SCAN": 492.1, "HSE06": 492.29, "PBEsol": 491.76}, "O 1s": {"r²SCAN": 536.0, "HSE06": 536.03, "PBEsol": 535.94}}, "electronic_permittivity_in_the_slab's_middle_in_r²SCAN": 3.9, "change_of_the_vacuum_level_from_the_clean_face's_in_r²SCAN_eV": -0.66}, "lines": [{"line": "In 3d5/2", "atom": "In1", "which_is": "In in CH4InO, bonded to O and C, and to 2 O of the surface", "atoms_like_it_with_itself": 1, "bond_lengths_ang": {"O": [2.07], "C": [2.13], "surface O": [2.1, 2.14]}, "height_over_the_clean_face's_outermost_heavy_atom_ang": 1.1, "binding_energy_eV": {"r²SCAN": 450.64, "HSE06": 450.72, "PBEsol": 450.51}, "shifts": [{"from": "free InMe3's In bonded to 3 C", "eV": {"r²SCAN": 0.15, "HSE06": 0.23, "PBEsol": 0.0}, "initial-state_part_in_r²SCAN_eV": 1.09, "final-state_part_in_r²SCAN_eV": -0.94}], "in_r²SCAN": {"bader_charge_without_and_with_the_hole_e": [1.63, 2.06], "species'_gain_of_bader_electrons_with_the_hole": 0.27, "correction_for_the_hole's_images_already_included_eV": 3.26}}, {"line": "O 1s", "atom": "O2", "which_is": "O in CH4InO, bonded to H and In", "atoms_like_it_with_itself": 1, "bond_lengths_ang": {"H": [0.96], "In": [2.07]}, "hydrogen_bonds": ["accepted from O, 1.63 Å from the H", "accepted from O, 1.85 Å from the H"], "height_over_the_clean_face's_outermost_heavy_atom_ang": 1.3, "binding_energy_eV": {"r²SCAN": 537.34, "HSE06": 537.33, "PBEsol": 537.33}, "shifts": [{"from": "the substrate's own line", "eV": {"r²SCAN": 1.34, "HSE06": 1.29, "PBEsol": 1.39}, "initial-state_part_in_r²SCAN_eV": 0.01, "final-state_part_in_r²SCAN_eV": 1.33}, {"from": "free H2O's O bonded to 2 H", "eV": {"r²SCAN": -2.56, "HSE06": -2.57, "PBEsol": -2.57}, "initial-state_part_in_r²SCAN_eV": 0.46, "final-state_part_in_r²SCAN_eV": -3.02}], "in_r²SCAN": {"bader_charge_without_and_with_the_hole_e": [-1.29, -0.8], "species'_gain_of_bader_electrons_with_the_hole": 0.2, "correction_for_the_hole's_images_already_included_eV": 3.31}}, {"line": "C 1s", "atom": "C3", "which_is": "C in CH4InO, bonded to 3 H and In", "atoms_like_it_with_itself": 1, "bond_lengths_ang": {"H": [1.09, 1.09, 1.09], "In": [2.13]}, "height_over_the_clean_face's_outermost_heavy_atom_ang": 2.6, "binding_energy_eV": {"r²SCAN": 289.82, "HSE06": 289.9, "PBEsol": 289.84}, "shifts": [{"from": "free InMe3's C bonded to 3 H and In", "eV": {"r²SCAN": 0.47, "HSE06": 0.52, "PBEsol": 0.37}, "initial-state_part_in_r²SCAN_eV": 1.41, "final-state_part_in_r²SCAN_eV": -0.94}], "in_r²SCAN": {"bader_charge_without_and_with_the_hole_e": [-0.39, -1.21], "species'_gain_of_bader_electrons_with_the_hole": 0.19, "correction_for_the_hole's_images_already_included_eV": 3.48}}, {"line": "O 1s", "atom": "O4", "which_is": "surface O bonded to H and Sn, and to In of the species", "atoms_like_it_with_itself": 1, "bond_lengths_ang": {"H": [0.98], "Sn": [2.09], "species In": [2.14]}, "hydrogen_bonds": ["donated to O, 2.12 Å from the H"], "height_over_the_clean_face's_outermost_heavy_atom_ang": 0.1, "binding_energy_eV": {"r²SCAN": 537.41, "HSE06": 537.43, "PBEsol": 537.27}, "shifts": [{"from": "the substrate's own line", "eV": {"r²SCAN": 1.4, "HSE06": 1.4, "PBEsol": 1.33}, "initial-state_part_in_r²SCAN_eV": 0.47, "final-state_part_in_r²SCAN_eV": 0.93}], "in_r²SCAN": {"bader_charge_without_and_with_the_hole_e": [-1.27, -0.82], "correction_for_the_hole's_images_already_included_eV": 3.11}}, {"line": "O 1s", "atom": "O5", "which_is": "surface O bonded to 2 Sn, and to In of the species", "atoms_like_it_with_itself": 1, "bond_lengths_ang": {"Sn": [2.06, 2.06], "species In": [2.1]}, "height_over_the_clean_face's_outermost_heavy_atom_ang": -0.7, "binding_energy_eV": {"r²SCAN": 536.13, "HSE06": 536.16, "PBEsol": 536.12}, "shifts": [{"from": "the substrate's own line", "eV": {"r²SCAN": 0.13, "HSE06": 0.13, "PBEsol": 0.18}, "initial-state_part_in_r²SCAN_eV": 0.03, "final-state_part_in_r²SCAN_eV": 0.1}], "in_r²SCAN": {"bader_charge_without_and_with_the_hole_e": [-1.28, -0.79], "correction_for_the_hole's_images_already_included_eV": 3.02}}], "agreement_of_the_functionals": {"shifts_whose_sign_they_agree_on": 5, "shifts_whose_sign_they_disagree_on": 0, "other_shifts_within_0.1_eV_of_zero_in_one_or_more": 1, "their_mean_span": "0.10 eV, or 10% of the shifts' mean size"}, "clean_face's_top_atoms'_binding_energies_in_r²SCAN_eV": ["O bonded to H and Sn, 0.0 Å deep: 536.67", "O bonded to H and 2 Sn, 0.7 Å deep: 537.29", "O bonded to 3 Sn, 1.8 Å deep: 536.32", "O bonded to 3 Sn, 2.2 Å deep: 536.01", "O bonded to 3 Sn, 3.3 Å deep: 536.24"], "structure": {"about": "In Å, with z along the outward normal. The atoms with lines are numbered, and the rest of the species and the slab's nearest atoms follow.", "cell_ang": [[11.709, 0.0, 0.0], [4.018, 10.997, 0.0], [0.0, 0.0, 28.0]], "atoms": ["In1 0.00 0.00 0.00", "O2 1.68 1.18 0.23", "C3 -1.42 -0.53 1.50", "O4 0.94 -1.68 -0.94", "O5 -0.68 0.94 -1.74", "H -1.22 -0.01 2.43", "H -1.37 -1.61 1.66", "H -2.41 -0.27 1.13", "H 1.87 1.45 1.13", "H 0.36 -2.44 -0.75", "H 2.01 2.31 -0.90", "H 3.21 0.45 -0.52", "Sn 0.57 1.93 -3.06", "Sn -2.01 0.11 -3.07", "Sn 1.22 -1.75 -3.01", "O 1.89 2.84 -1.74", "O -0.75 1.07 -4.37", "O 4.06 0.32 -0.98", "O 1.76 0.24 -3.00", "O 0.66 -3.75 -2.88", "H -2.71 -1.71 -1.31", "O -0.84 -1.58 -3.18", "O -3.21 1.77 -2.89", "O -0.60 3.61 -2.91", "O -1.62 -3.13 -1.04", "O -3.23 -0.96 -1.71", "O 3.27 -1.93 -2.90", "H -2.16 -3.81 -0.62"]}, "run_times": ["the ground state of a slab in VASP, in PBEsol and then r²SCAN and then HSE06, with its answer to a field (186 atoms): 5,261 s on 16 vCPUs (Intel Xeon).", "a core hole of a slab in VASP, in PBEsol and then r²SCAN and then HSE06, 5 runs (186 atoms): 2,613 to 3,670 s each on 16 vCPUs (AMD EPYC, Intel Xeon)."]}